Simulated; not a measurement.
{"formula": "ZrTiIn2", "space_group": "P4/mmm", "property": "optical response and colour of a metal", "method": {"name": "r²SCAN", "program": "dft", "known_error": "In our tests on 21 metals, its reflectance near 633 nm missed the measured one by 4 percentage points in the median, but by 19 to 28 in copper, TiN and AuAl₂, and in an earlier test by 38 in VN."}, "notes": ["The spectrum is that of independent particles, without local fields or spin–orbit coupling. The free electrons' damping isn't calculated, but taken as 0.1 eV. The transitions between bands are smeared by 0.1 eV, and their lifetimes, which would smooth peaks and dips, are left out.", "A reflectance is a flat surface's at normal incidence, and the colour is that of its mirror reflection in daylight. They and ε are means over polarisations. The film is free-standing and has that mean ε, and the sunlight is AM1.5G. The sphere is far smaller than the wavelength, and a value for a range is a mean over photon energy.", "These are the figures of the magnetic order that is given, and can change much with that order. The plasma energy and colour can be far off if the moments are false.", "The lowest plasmon is taken as the first energy at which ε₁ rises through zero with an ε₂ under 2, or under 5 if that zero is sharp. The strongest peak of energy loss can lie far higher. Over 8 eV ε₁ often grazes zero, so the plasmon can be many eV wide, and another zero could have counted. Its energy hasn't been tested against measurement.", "The remaining notes are on the crystal's structure and ground state.", "r²SCAN can give a metal moments that are too large, or that the real one lacks, and can choose the wrong order."], "caution": "The crystal's structure or ground state is in some doubt; see the notes after the results.", "values": {"unscreened_plasma_energy_of_free_electrons_eV": 3.92, "least_unscreened_plasma_energy_over_polarisations_eV": 2.63, "polarisation_of_plasmon_and_onset": "across c", "lowest_plasmon_eV": 13.84, "interband_onset_eV": null, "reflectance_percent": {"450 nm": 44, "550 nm": 47, "633 nm": 49, "650 nm": 49}, "permittivity_at_633_nm": {"ε1": 2.2, "ε2": 17}, "interband_ε2": {"0.5 eV": 37, "0.75 eV": 35, "1 eV": 35, "1.25 eV": 27, "1.5 eV": 19, "2 eV": 16, "3 eV": 14, "5 eV": 15}, "colour_CIELAB": {"L*": 74, "a*": 1, "b*": 3, "C*": 3}, "sunlight_absorbed_by_an_opaque_piece_percent": 46, "daylight_through_a_10_nm_film_percent": 29, "width_of_hyperbolic_range_eV": 0.0, "absorption_of_a_small_sphere_in_water_um2_per_um3": {"400 to 700 nm": 15, "700 to 1350 nm": 6.1}, "mean_interband_ε2_from_800_to_2500_nm": 31}, "structure": {"cell": {"a": 3.059, "c": 8.835}, "sites": [["Zr", "1a", 0, 0, 0], ["Ti", "1b", 0, 0, 0.5], ["In", "2h", 0.5, 0.5, 0.2604]], "relaxed_in": "r²SCAN", "starting_structure": "a calculated one from the Alexandria database"}, "ground_state": {"method": "r²SCAN", "program": "dft", "energy_above_hull_meV_per_atom": 26, "magnetic_order": "ferromagnetic", "kind_of_order_is_decided_in_this_method": false}, "notes_on_the_results": {"notes": ["The free electrons' plasma energy is 3.92 eV (4.4 across c and 2.6 along c). The plasmon is given for light polarised across c, where the crystal conducts best. That polarisation's ε₁ first rises through zero at 1.54 eV, but with an ε₂ of 17 that is too damped to count as a plasmon. The lowest zero that is sharp, or has little loss, is the plasmon at 13.84 eV.", "Up to 8 eV, the mean ε₂ of the transitions between bands has local peaks of 37 at 0.6 eV and 15 at 5.1 eV. For light polarised across c, the ε₂ of the transitions between bands is already over 1 at 0.3 eV, the lowest energy that is looked at, so no onset is given. A clear window, in which it stays under 1 just above the plasmon, is looked for only where the plasmon lies under 5 eV.", "At 633 nm, depending on the polarisation, it reflects 48% across c and 51% along c, a contrast of 3 points.", "The absorption of a small sphere of it in water has no strong, clear peak between 0.5 and 5 eV, but rises to 35 μm² per μm³ by 5 eV. The sphere's plasmon needs ε₁ near −3.5 and a small ε₂.", "From 0.37 eV to 1.29 eV, ε₁ is negative for one polarisation and positive for another, and that is the widest of several such stretches. But to count as hyperbolic it has to be larger in size than ε₂ in both, and no such range is 0.05 eV wide. Within that stretch it comes nearest at 0.52 eV, where ε is −35 + 52i across c and 22 + 38i along c.", "The remaining notes are on the crystal's structure and ground state.", "The crystal lies 26 meV per atom above another structure of this formula, one from Alexandria in space group P4/mmm too but with its atoms arranged differently.", "The magnetic order is undecided, since the lowest states are too close to rank with confidence.", "A non-collinear magnetic order, of which none was calculated, is likely to be lower."]}, "run_times": {"this_property": ["r²SCAN single point with independent-particle optics (4 atoms, 2,560 k-points, 1,280-point k-mesh for the optics, 63 bands, k·p interpolation between the k-points, spin-polarised): 2.4 min on 4 vCPUs (Intel Xeon)."]}}